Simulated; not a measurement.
{"formula": "Rb3CePu3S8", "space_group": "R-3m", "property": "magnetic ground state among collinear orders", "method": {"name": "r²SCAN+rVV10", "program": "dft", "known_error": "On compounds of Ce, Yb and the actinides in our tests, it told rightly whether a magnet has a net moment or is an antiferromagnet in 29 of 41, and gave moments to 30 of 43 that have no magnetic order."}, "notes": ["The moments are spins alone, and a site's is that within a sphere whose radius is about 0.4 of its atom's shortest bond.", "A label such as S1 counts that element's sites, in the structure's order.", "The values with spin–orbit coupling rest on a further run, with no atom moved and the spins started along c. All the others leave it out. A small change in Ce's spin doesn't show that the coupling matters little.", "The polarisation is averaged over about 0.1 eV.", "One compound that might be among its lowest competing phases, CePu₂S₅ (structure by analogy, space group Pna2_1, with 32 atoms in its primitive cell), went uncalculated, so the energy above the hull may be too low.", "r²SCAN leaves the 4f electron of trivalent Ce at the Fermi level, which can make an insulator a metal. A partly filled 4f shell has several states in r²SCAN, and a calculation can end in one that is up to 0.1 eV per atom above the lowest.", "A partly filled 5f shell has several states in r²SCAN, and a calculation can end in one that is up to 0.1 eV per atom above the lowest, with another gap and another ranking of the magnetic orders.", "The moments on plutonium are the spins alone, without the orbital moment, which opposes the spin and is usually as large or larger. The real moments on plutonium, and their order, may be quite different, or they may vanish. With five 5f electrons plutonium's real moment is about 1 μB at most, and with six it is zero, so a larger spin here doesn't mean a larger real moment.", "r²SCAN+rVV10 can give a metal moments that are too large, or that the real one lacks, and can choose the wrong order.", "The moment on Ce is the spin alone, without the orbital moment, which opposes the spin and is usually larger."], "caution": "Some of these results are doubtful; see the notes after them.", "values": {"magnetic_order": "ferromagnetic", "kind_of_order_is_decided_in_this_method": false, "net_moment_μB_per_formula_unit": 15.0, "magnetisation_T": 0.39, "site_moments_μB": {"Ce": 0.68, "Pu": 4.59, "S1": -0.08, "S2": -0.07}, "spin_polarisation_at_fermi_level_percent": 100, "whole_band_gap_of_the_insulating_spin_eV": 2.97, "with_spin_orbit": {"sizes_of_spin_moments_μB": {"Ce": 0.66, "Pu": 4.41}, "net_spin_moment_μB_per_formula_unit": 14.54}, "without_it_on_the_same_k_points": {"sizes_of_spin_moments_μB": {"Ce": 0.68, "Pu": 4.59}, "net_spin_moment_μB_per_formula_unit": 15.0}, "list_of_orders": [{"order": "spins opposed in none of the Pu–Pu pairs at 4.12 Å and all of the Ce–Pu pairs at 8.01 Å", "energy_meV_per_magnetic_atom": 0.0}, {"order": "parallel spins", "energy_meV_per_magnetic_atom": 0}, {"order": "spins opposed in 1/3 of the Pu–Pu pairs at 4.12 Å and 1/3 of the Ce–Pu pairs at 8.01 Å", "energy_meV_per_magnetic_atom": 22}]}, "structure": {"cell": {"a": 8.233, "c": 22.953}, "sites": [["Rb", "9d", 0.5, 0, 0.5], ["Ce", "3a", 0, 0, 0], ["Pu", "9e", 0.5, 0, 0], ["S", "6c", 0, 0, 0.2687], ["S", "18h", 0.166, 0.834, 0.6034]], "relaxed_in": "r²SCAN+rVV10", "starting_structure": "a calculated one from the Alexandria database"}, "ground_state": {"method": "r²SCAN+rVV10", "program": "dft", "energy_above_hull_meV_per_atom": 11}, "notes_on_the_results": {"notes": ["By their coarse meshes of k-points, the list's energies can be several meV off.", "The magnetic order is undecided, since the lowest states are too close to rank with confidence. One of them has opposed spins and no net moment, and the values are for another.", "This is the lowest state found from 12 collinear starts. The list's distances and energies, per Ce or Pu atom, are from rougher runs with fewer k-points, on the structure relaxed from parallel spins. With the full k-points, and relaxed only where that promised a gain, the best other state lies 0.1 meV per Ce or Pu atom higher. The list leaves out further states, from +23 up.", "The ground state's Fermi level lies less than 0.1 eV below a gap of about 0.5 eV, with 1 hole between them for every 15 atoms. It is a half-metal, with its gap in the minority spin. r²SCAN puts the filled 5f levels of plutonium too high and the empty ones too low, which can close a gap, and then makes its magnetic order and spin polarisation unreliable."]}}